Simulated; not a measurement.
{"formula": "Ag3Cr(PO4)2", "space_group": "C2/m", "property": "orbital make-up of the electronic states", "method": {"name": "r²SCAN+U (U = 1 eV on Cr), with Löwdin's projections of the states", "program": "our DFT code", "known_error": "In our tests on eleven compounds of Cr to Ni, VASP's U, which acts on other orbitals than our DFT code's, gave the d states 1 to 9 points more of the valence edge, in one made the lowest empty state another band's, and moved the d states' centre up by up to 0.4 eV and the anion's p down by up to 0.6 in the five where those were compared, while another choice of orbitals often changes a share by 10 to 60% of itself."}, "notes": ["Our DFT code projects the states on free atoms' orbitals, made orthogonal by Löwdin's method, and our own script averages over energy, so counts and shares are approximate.", "A shell's centre is the mean energy of the middle 80% of its filled states, over all its element's atoms, and its marks are the means around their 10% and 90% points. Its count includes its share of the bonds, so a formally empty shell has one too.", "What a shell has below the lowest energy that is counted, as in the 2s bands of N, O and F, is left out, so its count can be short.", "Energies are from the valence-band top, and states are counted down to −12 eV. A shell may have gaps between its marks, so its centre is a mean and needn't be a level. Weight in a distant band can pull a mark far out, and the centre too.", "The U lowers the filled states of the shell that it acts on and raises the empty ones, so these figures depend on its size.", "The shares of the highest filled and the lowest empty state are means over any states that are degenerate with them. Those within 0.3 eV can differ, since a flatter band nearby can outweigh that state.", "The remaining notes are on the crystal's structure and ground state.", "In our tests on oxides, the gap in r²SCAN with a U missed measured ones by 0.5 eV on average, and was about as often too wide as too narrow.", "r²SCAN+U can choose the wrong magnetic order, or give one to a crystal that really has none."], "caution": "Some of these results are doubtful; see the notes after them.", "values": {"filled_shells": {"Ag 4d": {"electrons_per_atom": 9.9, "centre_eV": -1.86, "lower_mark_eV": -3.5, "upper_mark_eV": -0.7}, "Cr 3d": {"electrons_per_atom": 4.0, "centre_eV": -2.48, "lower_mark_eV": -6.2, "upper_mark_eV": -0.3}, "P 3p": {"electrons_per_atom": 1.1, "centre_eV": -6.13, "lower_mark_eV": -7.0, "upper_mark_eV": -2.9}, "O 2p": {"electrons_per_atom": 5.1, "centre_eV": -3.88, "lower_mark_eV": -7.2, "upper_mark_eV": -0.9}}, "shares_within_0.3_eV_of_the_valence_band_top_percent": {"Ag 4d": 41, "O 2p": 40, "Cr 3d": 13, "P 3p": 1, "the rest": 5}, "shares_within_0.3_eV_of_the_conduction_band_bottom_percent": {"O 2p": 11, "Ag 4d": 9, "Cr 3d": 2, "P 3p": 1, "the rest": 78}, "shares_of_the_highest_filled_state_percent": {"O 2p": 47, "Ag 4d": 36, "Cr 3d": 12, "the rest": 5}, "shares_of_the_lowest_empty_state_percent": {"Ag 4d": 10, "O 2p": 8, "Cr 3d": 1, "the rest": 80}}, "structure": {"cell": {"a": 8.503, "b": 5.314, "c": 7.382, "beta": 95.52}, "sites": [["Ag", "2a", 0, 0, 0], ["Ag", "4i", 0.3463, 0, 0.8354], ["Cr", "2c", 0, 0, 0.5], ["P", "4i", 0.3355, 0, 0.3034], ["O", "4i", 0.2239, 0, 0.4514], ["O", "4i", 0.2454, 0, 0.1117], ["O", "8j", 0.0549, 0.265, 0.6864]], "relaxed_in": "r²SCAN+U (U = 1 eV on Cr)", "starting_structure": "a guess, made by putting other elements into another crystal's structure, and relaxing or resizing it with learned potentials"}, "ground_state": {"method": "r²SCAN+U", "program": "our DFT code", "energy_above_hull_meV_per_atom": 3, "magnetic_order": "antiferromagnetic"}, "notes_on_the_results": {"notes": ["The rest of the states lies in shells that aren't named, such as most elements' outer s, or in no orbital, as between the atoms. At the conduction-band bottom it is so large that the named shells are a poor description. Most metals' empty p shells aren't projected on, so their neighbours' counts and shares take in part of that weight."]}, "run_times": {"this_property": ["Our DFT code, r²SCAN+U single point with density of states (28 atoms, 80 k-points, 672-point k-mesh for the density of states, spin-polarised): 2.7 min on 16 vCPUs (AMD EPYC)."]}}